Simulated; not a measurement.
{"formula": "CsRb2TiF7", "space_group": "P4/mbm", "property": "electric field gradients and quadrupole couplings", "method": {"name": "r²SCAN", "program": "dft", "known_error": "In our tests on 74 crystals, 83 quadrupole couplings of various elements lay typically 10% from the measured ones, and within 25% four times in five, though small ones can be far off."}, "notes": ["The gradients are for atoms at rest. Vzz is the tensor's principal value of largest size. A coupling is the size of eQVzz/h, for the isotope's tabulated quadrupole moment Q (Stone, IAEA, INDC(NDS)-0833, 2021). A site's number counts its element's sites in the structure's order.", "The remaining notes are on the crystal's structure and ground state.", "The gap of a halide in r²SCAN is typically 25 to 35% too narrow, by our tests."], "values": {"sites": {"Cs": {"Vzz_1e21_V_per_m2": -5.62, "asymmetry": 0.0, "isotope": "133Cs", "quadrupole_coupling_size_MHz": 0.466, "highest_NQR_line_MHz": 0.1}, "Rb": {"Vzz_1e21_V_per_m2": 0.94, "asymmetry": 0.0, "isotope": "87Rb", "quadrupole_coupling_size_MHz": 3.04, "highest_NQR_line_MHz": 1.52}, "Ti": {"Vzz_1e21_V_per_m2": 0.99, "asymmetry": 0.14, "Vzz_axis": "at right angles to c", "isotope": "49Ti", "quadrupole_coupling_size_MHz": 5.91, "highest_NQR_line_MHz": 1.27}, "F1": {"Vzz_1e21_V_per_m2": -0.84, "asymmetry": 0.0}, "F2": {"Vzz_1e21_V_per_m2": 3.49, "asymmetry": 0.03}, "F3": {"Vzz_1e21_V_per_m2": 4.28, "asymmetry": 0.21}}}, "structure": {"cell": {"a": 8.208, "c": 5.976}, "sites": [["Cs", "2a", 0, 0, 0], ["Rb", "4h", 0.1911, 0.6911, 0.5], ["Ti", "2d", 0, 0.5, 0], ["F", "2b", 0, 0, 0.5], ["F", "4g", 0.1608, 0.6608, 0], ["F", "8k", 0.388, 0.888, 0.2259]], "relaxed_in": "r²SCAN", "starting_structure": "a guess, made by putting other elements into another crystal's structure, and relaxing or resizing it with learned potentials"}, "ground_state": {"method": "r²SCAN", "program": "dft", "energy_above_hull_meV_per_atom": 0, "magnetic_order": "none"}, "notes_on_the_results": {"notes": ["Among the atoms of Ti, Vzz lies along 2 different directions."]}, "run_times": {"this_property": ["r²SCAN single point with electric field gradients (22 atoms, 175 k-points): 5 s on 16 vCPUs (AMD EPYC)."]}}